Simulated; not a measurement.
{"formula": "MgBr2·9H2O", "space_group": "C2/c", "property": "band gap under pressure", "method": {"name": "r²SCAN+rVV10, from cells of slightly less and more volume with the shape and atoms relaxed, at 0 K", "program": "dft", "known_error": "In our tests of r²SCAN on nine mostly stiff crystals without moments, the gap's dE/d ln V was on average 1.0 eV from the measured one and its dE/dP 7 meV per GPa, though a soft crystal's error per GPa can be many times that."}, "notes": ["Its molecules, chains or layers are only weakly bound to one another, so the modulus, and any slope per GPa, is rough.", "The remaining notes are on the crystal's structure and ground state.", "In a crystal of molecules, the gap in r²SCAN+rVV10 was typically 35 to 45% narrower than by G₀W₀ in our tests."], "structure": {"cell": {"a": 11.505, "b": 6.307, "c": 16.055, "beta": 91.34}, "sites": [["Mg", "4a", 0, 0, 0], ["O", "4e", 0, 0.1542, 0.25], ["O", "8f", -0.011, 0.2948, 0.0507], ["O", "8f", 0.0083, 0.1278, 0.6214], ["O", "8f", 0.1755, 0.0259, 0.0033], ["O", "8f", 0.1661, 0.463, 0.6128], ["H", "8f", 0.0151, 0.0234, 0.667], ["H", "8f", 0.0529, 0.2262, 0.8616], ["H", "8f", 0.0649, 0.2493, 0.2634], ["H", "8f", 0.0757, 0.3468, 0.4172], ["H", "8f", 0.0566, 0.3767, 0.0712], ["H", "8f", 0.1273, 0.3248, 0.6154], ["H", "8f", 0.1891, 0.5072, 0.1705], ["H", "8f", 0.22, 0.0369, 0.0556], ["H", "8f", 0.2316, 0.0003, 0.959], ["Br", "8f", 0.1862, 0.4683, 0.8182]], "relaxed_in": "r²SCAN+rVV10", "starting_structure": "a calculated one from the Materials Project"}, "values": {"gap_slope_with_pressure_meV_per_GPa": 97.8, "gap_slope_with_log_volume_eV": -1.66, "least_direct_gap_slope_with_log_volume_eV": -1.52, "hydrostatic_bulk_modulus_GPa": 16.9}, "ground_state": {"method": "r²SCAN+rVV10", "program": "dft", "energy_above_hull_meV_per_atom": 0, "band_gap_eV": 4.98, "magnetic_order": "none"}, "notes_on_the_results": {"notes": ["With 2% less and more volume (steps of 0.02 in ln V), and the shape and atoms relaxed, the pressure changes by +0.36 and −0.32 GPa, which is a bulk modulus of 16.9 GPa. Each 1% of volume changes a by 0.56%, b by 0.41% and c by 0.04%, and the angles too.", "The r²SCAN+rVV10 gap changes by +34 meV when squeezed and by −32 meV when stretched, so dE/d ln V is −1.66 eV and dE/dP is 97.8 meV per GPa.", "The least direct gap changes by +31 meV when squeezed and by −30 meV when stretched, so its dE/d ln V is −1.52 eV and its dE/dP is 89.7 meV per GPa."]}, "run_times": {"this_property": ["r²SCAN+rVV10 relaxation in a fixed cell, 7 runs (60 atoms, 72 k-points): from 9 s (1 step) to 2.1 min (5 steps) on 16 vCPUs, summing to 4.4 min.", "r²SCAN+rVV10 single point with band energies, 3 runs (60 atoms, 16 k-points): from 22 s to 39 s (both of those: bands at 30 k-points) on 16 vCPUs (Intel Xeon), summing to 87 s.", "Together these used 93 vCPU-minutes."]}}